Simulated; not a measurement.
{"material": "amorphous SiO₂/largely crystalline HfO₂ with an oxide layer of 50% B and 50% Mo", "family": "dipole layers between amorphous silica and largely crystalline hafnia", "design": {"dopant": "Mo", "codopant": "B", "share": 50}, "added_cations_1e14_per_cm2": {"B": 3.63, "Mo": 3.63}, "method": "Learned potentials made this structure. NEP89 quenched the two films, and PET-MAD relaxed them, and then, with every mass set to 25 u, melted the middle of the stack at 5000 K, held it at 3200 K for 4.5 ps, cooled it to 1400 K in 9 ps and then to 100 K, and relaxed it. r²SCAN at 500 eV (PAW, Γ point, dipole correction) then relaxed it for up to 12 steps, towards 0.12 eV/Å. Atoms tagged 0 stayed where the potentials put them, and those tagged 2 moved as one body. The undoped stacks' and crystalline oxides' values were calculated beforehand in the DFT code, with the same PAW files. A threshold shift is the vacuum step of a blank, which is the same stack with a layer of HfO₂, less this stack's.", "check_against_measurements": "This method missed its check: for six elements, differences between mean shifts were 0.32 V off, where 0.25 was allowed and predicting no change gives 0.44. That supports a large change's direction, and not its size. The other quantities are unchecked. No measured shift was compared for B. No measured shift was compared for Mo.", "limits": "There is no silicon channel, gate metal or fixed charge, and the layer was put at the interface by hand. The potentials have no explicit long-range electrostatics. PET-MAD's energies favour large dipoles more than r²SCAN's do, so it probably exaggerates differences between layers. The slab's free faces can set its gap. The melt's height is fixed by an assumed volume for each oxide, which the added thickness mostly repeats.", "note": "This is one small glass. Its step scatters from glass to glass by 0.6 to 1.2 V, depending on the layer, so only the mean of many is a prediction. A state's shares are as the DFT code divides it among the atoms, and another division would give other shares.", "zero_of_the_shifts": "The blank only adds HfO₂ to HfO₂, which should shift nothing, yet its vacuum step lies 0.26 ± 0.05 V from that of the stack with no layer, for an unknown cause. So the zero of these shifts is unsure by about that much, and those from the blank were mostly more negative than the measured ones. This layer's mean shift is negative from the blank and positive from the stack with no layer, so the calculation doesn't show which way it moves a threshold.", "threshold_shift_of_all_cells_V": {"mean": -0.224, "standard_error": 0.072, "cells": 122, "mean_from_the_stack_with_no_layer": 0.048}, "r2SCAN": {"vacuum_step_hafnia_less_silica_eV": -0.496, "slab_gap_eV": 2.13, "highest_filled_state_shares": {"O": 0.95, "Si": 0.0, "Hf": 0.05, "B": 0.0, "Mo": 0.0}, "lowest_empty_state_shares": {"O": 0.37, "Si": 0.0, "Hf": 0.05, "B": 0.0, "Mo": 0.57}, "threshold_shift_V": -0.781, "largest_force_left_eV_per_angstrom": 0.107, "dopants": {"B": {"effective_coordination_number": 2.96, "oxygen_bond_angstrom": 1.362, "share_of_its_oxygens_on_Si": 0.2, "share_of_its_oxygens_on_Hf": 0.5}, "Mo": {"effective_coordination_number": 4.03, "oxygen_bond_angstrom": 1.79, "share_of_its_oxygens_on_Si": 0.17, "share_of_its_oxygens_on_Hf": 0.61}}, "Si_O_Si_bridges": 44, "oxygens_on_one_Si": 8, "O_O_bonds": 0}, "structure_from_the_learned_potentials": {"cell_angstrom": [10.5, 10.5, 30.0], "elements": "O O O O O O Si O Si Si Si O O O O O Si Si Si O O O O O O Si Si Si O O O Si O O O O Si O O O O Si O O O O Si Si O O Si Si O O Si O O O O O Si Si Si Si O O O Si O O O Si O O Hf O O Hf Hf Hf O O O Hf O O O O Hf O O O Hf O O Hf O O O O Hf O Hf O O Hf O O O O O O Hf Hf Hf O Hf Hf O O O Hf Hf O Hf O O O Hf O Hf O O O O O O O O Hf Hf O O Hf O B O O Mo O B O B O O O Mo O Mo O Mo O O B O O O O O O", "tags": "01000110010010111010110110011101111010000110111101110000110000011010101022221112112112212212212122211122122221112211111112221112121121212122221111111111111111111111111111", "positions_angstrom": [[2.609, 7.785, 8.381], [7.122, 6.603, 12.482], [5.663, 5.964, 8.598], [4.306, 8.141, 6.433], [8.296, 1.01, 6.27], [9.542, 6.179, 11.695], [6.641, 1.57, 13.455], [8.242, 5.737, 7.593], [5.286, 4.387, 8.532], [10.056, 4.641, 11.751], [10.488, 8.053, 6.547], [6.395, 3.799, 7.522], [3.512, 3.279, 11.771], [2.153, 3.563, 5.813], [5.382, 3.73, 10.01], [1.159, 9.791, 9.63], [4.808, 2.606, 11.047], [8.825, 5.439, 6.107], [1.283, 8.226, 9.203], [3.838, 4.085, 7.87], [4.619, 1.239, 10.163], [5.808, 2.227, 12.245], [0.274, 1.742, 6.103], [7.332, 2.783, 14.248], [8.498, 8.665, 11.73], [6.728, 1.001, 6.6], [0.624, 3.317, 6.347], [5.736, 0.47, 16.225], [7.753, 6.923, 9.874], [9.462, 0.371, 10.829], [6.477, 1.127, 8.228], [5.682, 0.297, 9.366], [3.934, 9.578, 15.039], [6.824, 10.242, 10.394], [8.93, 7.682, 17.759], [6.797, 8.0, 7.617], [0.776, 3.466, 9.461], [1.538, 8.068, 6.029], [9.853, 0.628, 8.297], [2.889, 5.972, 6.358], [6.051, 10.086, 6.176], [2.222, 7.297, 11.958], [0.958, 1.904, 9.881], [4.785, 4.361, 5.453], [0.041, 5.929, 14.667], [2.062, 4.336, 9.926], [2.493, 4.491, 11.48], [0.113, 0.531, 9.699], [9.567, 6.902, 5.809], [9.976, 4.043, 10.247], [8.09, 10.225, 11.42], [8.246, 7.093, 11.385], [9.976, 4.324, 5.777], [4.895, 9.647, 8.497], [7.15, 6.618, 8.41], [6.222, 2.207, 5.616], [0.399, 1.589, 17.397], [3.147, 8.619, 12.259], [7.487, 4.775, 5.344], [0.604, 3.731, 7.901], [3.409, 4.463, 6.336], [5.507, 8.925, 7.179], [6.265, 3.812, 5.902], [8.635, 3.668, 14.221], [5.791, 0.959, 14.686], [0.049, 7.833, 8.199], [9.122, 3.748, 12.695], [2.859, 7.511, 6.797], [1.337, 7.439, 10.613], [9.984, 9.557, 6.198], [7.718, 0.543, 12.78], [9.77, 0.587, 6.69], [8.853, 3.482, 22.642], [1.86, 8.733, 22.649], [7.104, 10.147, 23.127], [3.604, 1.087, 24.656], [10.406, 2.228, 20.627], [3.615, 0.454, 18.821], [1.628, 3.473, 20.524], [5.355, 2.234, 24.23], [1.69, 3.802, 16.486], [1.956, 4.978, 19.166], [3.609, 8.778, 24.607], [0.334, 0.685, 19.372], [3.316, 0.774, 13.029], [1.857, 6.011, 22.839], [7.106, 6.338, 24.652], [0.565, 7.334, 19.953], [7.105, 4.897, 23.126], [1.856, 3.483, 22.645], [9.07, 0.014, 18.608], [5.359, 3.48, 22.643], [3.605, 10.146, 23.131], [6.266, 6.941, 20.134], [8.855, 8.731, 22.646], [4.589, 8.035, 16.564], [0.107, 6.338, 24.654], [5.354, 0.76, 22.842], [7.106, 1.088, 24.652], [5.246, 1.416, 19.607], [0.093, 5.952, 18.663], [10.252, 3.783, 18.656], [8.855, 2.235, 24.227], [3.607, 3.529, 24.601], [3.638, 4.226, 20.969], [1.858, 7.482, 24.232], [1.856, 0.761, 22.841], [0.105, 1.089, 24.654], [3.608, 6.336, 24.652], [3.648, 9.971, 20.879], [0.105, 4.817, 21.013], [7.033, 8.892, 18.735], [0.106, 10.148, 23.13], [3.606, 4.897, 23.126], [8.267, 9.407, 16.832], [1.155, 10.171, 14.328], [5.62, 3.271, 20.488], [3.801, 5.666, 19.429], [7.1, 4.519, 21.09], [3.129, 5.957, 11.814], [9.708, 10.243, 15.754], [5.356, 7.483, 24.228], [1.856, 2.234, 24.23], [0.105, 8.779, 24.605], [5.263, 8.706, 20.468], [3.591, 7.338, 20.528], [4.489, 9.051, 18.491], [8.856, 0.758, 22.839], [1.833, 8.638, 20.542], [5.354, 8.732, 22.643], [7.214, 0.543, 19.294], [8.517, 5.646, 19.248], [5.356, 6.009, 22.837], [4.373, 0.847, 16.998], [7.103, 8.78, 24.602], [2.254, 1.867, 19.459], [7.106, 3.531, 24.604], [6.784, 10.039, 20.966], [0.103, 3.53, 24.601], [0.106, 4.898, 23.127], [8.856, 7.483, 24.23], [8.857, 6.01, 22.84], [0.366, 10.011, 20.992], [8.915, 3.792, 20.5], [9.764, 3.0, 15.205], [2.377, 6.908, 16.838], [5.287, 4.442, 18.991], [3.527, 6.524, 17.591], [6.639, 7.674, 13.936], [5.352, 6.961, 14.933], [0.13, 9.556, 15.06], [7.974, 8.161, 14.998], [9.513, 5.522, 15.476], [1.135, 6.753, 17.229], [1.832, 9.843, 18.842], [7.058, 0.806, 17.177], [0.15, 3.243, 16.849], [5.944, 9.02, 13.192], [7.382, 7.01, 18.678], [1.259, 7.338, 13.239], [2.864, 9.815, 13.693], [9.678, 5.141, 16.765], [2.763, 7.642, 15.773], [0.488, 7.159, 14.336], [7.604, 2.36, 19.918], [6.267, 6.683, 17.384], [0.049, 8.202, 15.08], [6.16, 9.353, 16.192], [8.339, 5.151, 14.837], [1.083, 4.469, 12.301]]}, "structure_after_r2SCAN": {"cell_angstrom": [10.5, 10.5, 30.0], "elements": "O O O O O O Si O Si Si Si O O O O O Si Si Si O O O O O O Si Si Si O O O Si O O O O Si O O O O Si O O O O Si Si O O Si Si O O Si O O O O O Si Si Si Si O O O Si O O O Si O O Hf O O Hf Hf Hf O O O Hf O O O O Hf O O O Hf O O Hf O O O O Hf O Hf O O Hf O O O O O O Hf Hf Hf O Hf Hf O O O Hf Hf O Hf O O O Hf O Hf O O O O O O O O Hf Hf O O Hf O B O O Mo O B O B O O O Mo O Mo O Mo O O B O O O O O O", "tags": "01000110010010111010110110011101111010000110111101110000110000011010101022221112112112212212212122211122122221112211111112221112121121212122221111111111111111111111111111", "positions_angstrom": [[2.609, 7.785, 8.381], [6.978, 6.501, 12.35], [5.663, 5.964, 8.598], [4.306, 8.141, 6.433], [8.296, 1.01, 6.27], [9.464, 6.083, 11.785], [6.609, 1.49, 13.45], [8.242, 5.737, 7.593], [5.286, 4.387, 8.532], [10.011, 4.553, 11.732], [10.488, 8.053, 6.547], [6.395, 3.799, 7.522], [3.525, 3.284, 11.773], [2.153, 3.563, 5.813], [5.389, 3.725, 10.007], [1.153, 9.764, 9.643], [4.822, 2.606, 11.059], [8.825, 5.439, 6.107], [1.271, 8.2, 9.204], [3.838, 4.085, 7.87], [4.649, 1.232, 10.18], [5.827, 2.243, 12.259], [0.274, 1.742, 6.103], [7.375, 2.634, 14.293], [8.462, 8.585, 11.746], [6.728, 1.001, 6.6], [0.624, 3.317, 6.347], [5.512, 0.129, 16.043], [7.803, 6.894, 9.85], [9.455, 0.287, 10.829], [6.477, 1.127, 8.228], [5.693, 0.285, 9.368], [3.629, 9.341, 14.704], [6.841, 10.184, 10.355], [8.659, 7.25, 17.415], [6.797, 8.0, 7.617], [0.765, 3.444, 9.457], [1.538, 8.068, 6.029], [9.853, 0.628, 8.297], [2.889, 5.972, 6.358], [6.051, 10.086, 6.176], [2.193, 7.292, 11.872], [0.924, 1.884, 9.901], [4.785, 4.361, 5.453], [0.33, 5.892, 14.695], [2.06, 4.291, 9.925], [2.473, 4.465, 11.479], [0.098, 0.5, 9.705], [9.567, 6.902, 5.809], [9.959, 4.055, 10.196], [8.076, 10.146, 11.413], [8.205, 7.019, 11.391], [9.976, 4.324, 5.777], [4.895, 9.647, 8.497], [7.15, 6.618, 8.41], [6.222, 2.207, 5.616], [0.285, 1.082, 17.212], [3.038, 8.683, 11.941], [7.487, 4.775, 5.344], [0.604, 3.731, 7.901], [3.409, 4.463, 6.336], [5.507, 8.925, 7.179], [6.265, 3.812, 5.902], [8.739, 3.435, 14.152], [5.675, 0.819, 14.59], [0.049, 7.833, 8.199], [9.116, 3.529, 12.587], [2.859, 7.511, 6.797], [1.225, 7.336, 10.573], [9.984, 9.557, 6.198], [7.674, 0.467, 12.754], [9.77, 0.587, 6.69], [8.621, 2.948, 22.439], [1.628, 8.199, 22.446], [6.872, 9.613, 22.924], [3.372, 0.553, 24.453], [10.196, 1.734, 20.448], [3.38, -0.044, 18.648], [1.434, 2.982, 20.328], [5.123, 1.7, 24.027], [1.796, 3.194, 16.479], [1.799, 4.538, 19.028], [3.377, 8.244, 24.404], [0.116, 0.191, 19.2], [3.116, 0.789, 12.908], [1.625, 5.477, 22.636], [6.874, 5.804, 24.448], [0.144, 6.849, 20.022], [6.873, 4.363, 22.923], [1.624, 2.95, 22.442], [8.863, -0.449, 18.397], [5.127, 2.946, 22.44], [3.373, 9.612, 22.928], [5.828, 6.379, 19.645], [8.623, 8.197, 22.442], [4.428, 7.642, 16.396], [-0.125, 5.804, 24.45], [5.122, 0.226, 22.638], [6.874, 0.554, 24.449], [5.034, 0.87, 19.434], [-0.044, 5.467, 18.671], [10.117, 3.27, 18.487], [8.623, 1.701, 24.024], [3.375, 2.995, 24.398], [3.454, 3.744, 20.776], [1.626, 6.948, 24.028], [1.624, 0.227, 22.638], [-0.127, 0.555, 24.451], [3.376, 5.802, 24.449], [3.421, 9.453, 20.68], [-0.128, 4.315, 20.787], [6.825, 8.397, 18.47], [-0.126, 9.614, 22.927], [3.374, 4.363, 22.922], [8.076, 9.067, 16.596], [0.859, 10.156, 14.095], [5.411, 2.726, 20.292], [3.707, 5.176, 19.232], [6.876, 4.019, 20.868], [3.088, 5.945, 11.791], [9.346, 10.116, 15.464], [5.124, 6.949, 24.024], [1.624, 1.7, 24.026], [-0.127, 8.245, 24.402], [5.002, 8.155, 20.29], [3.311, 6.836, 20.339], [4.302, 8.601, 18.298], [8.624, 0.224, 22.636], [1.556, 8.101, 20.347], [5.122, 8.198, 22.439], [6.98, 0.003, 19.137], [8.28, 5.166, 18.957], [5.124, 5.475, 22.634], [4.128, 0.394, 16.808], [6.871, 8.246, 24.399], [2.054, 1.38, 19.301], [6.874, 2.997, 24.4], [6.565, 9.455, 20.768], [-0.129, 2.996, 24.397], [-0.126, 4.364, 22.924], [8.624, 6.949, 24.027], [8.625, 5.476, 22.636], [0.131, 9.519, 20.802], [8.685, 3.252, 20.308], [9.9, 2.682, 15.018], [2.205, 6.701, 16.938], [5.058, 3.812, 18.751], [3.398, 6.072, 17.41], [6.406, 7.566, 13.768], [5.023, 6.781, 14.581], [-0.117, 9.514, 14.852], [7.816, 7.877, 14.801], [9.811, 5.301, 15.394], [1.04, 6.657, 17.531], [1.605, 9.349, 18.681], [6.808, 0.358, 17.045], [0.194, 2.769, 16.724], [5.845, 8.959, 12.999], [7.176, 6.519, 18.308], [1.38, 7.481, 13.267], [2.587, 9.79, 13.426], [9.98, 4.779, 16.631], [2.509, 7.531, 15.904], [0.59, 7.166, 14.353], [7.385, 1.811, 19.78], [6.103, 6.205, 16.967], [-0.056, 8.151, 15.018], [5.915, 9.009, 15.87], [8.653, 4.956, 14.718], [1.049, 4.429, 12.276]]}, "run_times": ["melt and quench of 2 cells with the learned potential PET-MAD, 64 runs (170 atoms): 2,168 to 5,358 s each on 4 vCPUs (AMD EPYC, Intel Xeon).", "r²SCAN relaxation, 128 runs (170 atoms): 112 to 1,341 s each on 16 vCPUs (AMD EPYC, Intel Xeon).", "HSE06 single point, 4 runs (170 atoms): 652 to 922 s each on 16 vCPUs (AMD EPYC, Intel Xeon)."]}